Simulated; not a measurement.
{"series": "Permittivity and gap: perovskite BaTiO₃ with 1 Sr for Ba in 8 formula units, made neutral, with its cations in a quasi-random order, stress-free", "what_changes": "what makes it neutral", "about": "These values are gathered from the members' own records, and the series may have further members that aren't given here. A pair of members is compared in the methods that have both. The methods disagree on it if two put it in opposite orders, each by more than any stated margin, and it's otherwise too close to tell if one is within that margin. Signs are counted likewise. A percentage is null where the mean size is within the margin. Agreement between methods doesn't show that they're right.", "quantities": [{"quantity": "1000 over the mean static permittivity", "methods_and_checks": ["DFT in VASP at 0 K, in small ordered cells, from structures that the learned potential PET-MAD proposed. Each functional has its own relaxations. A ferroelectric cell's permittivity is that of one frozen domain. So a dopant or strain that makes it more polar can lower it here, and yet raise it at room temperature, by bringing the Curie point nearer. No such permittivity has a check against measurements. Of the checks against measurements that bear on such cells, r²SCAN+rVV10 passed 2 and missed 3, as the members' records say. It missed the check of changes with doping and alloying. A doped cell is one arrangement in one shape of cell, either of which can decide the sign of a change."], "members": [{"member": "1 Hf for Ti", "note": "By formal charges, its ions' shifts give a polarisation in µC/cm² of 20.4 in r²SCAN+rVV10, 20.9 in PBEsol and 17.5 in the LDA. Its own record lists a doubt.", "r²SCAN+rVV10": 22.9, "PBEsol": 20.7, "LDA": 16.0}, {"member": "1 Zr for Ti", "note": "By formal charges, its ions' shifts give a polarisation in µC/cm² of 21.3 in r²SCAN+rVV10, 21.6 in PBEsol and 18.4 in the LDA. Its own record lists a doubt.", "r²SCAN+rVV10": 23.0, "PBEsol": 20.8, "LDA": 16.7}], "agreement": {"margin": 0.4, "all methods": {"on_each_member's_sign": {"agree": 2, "disagree": 0}, "on_each_pair's_order": {"agree": 0, "disagree": 0, "too_close_to_tell": 1}}, "PBEsol against r²SCAN+rVV10": {"on_each_member's_sign": {"agree": 2, "disagree": 0}, "on_each_pair's_order": {"agree": 0, "disagree": 0, "too_close_to_tell": 1}, "mean_difference": -2.2, "mean_absolute_difference_as_percent_of_the_mean_size": 9.6, "mean_absolute_difference_in_changes_between_members_as_percent_of_their_mean_size": null}, "LDA against r²SCAN+rVV10": {"on_each_member's_sign": {"agree": 2, "disagree": 0}, "on_each_pair's_order": {"agree": 0, "disagree": 0, "too_close_to_tell": 1}, "mean_difference": -6.6, "mean_absolute_difference_as_percent_of_the_mean_size": 28.8, "mean_absolute_difference_in_changes_between_members_as_percent_of_their_mean_size": null}}}, {"quantity": "the permittivity between fields of ±1 MV/cm along the most polarisable axis", "methods_and_checks": ["DFT in VASP at 0 K, in small ordered cells, from structures that the learned potential PET-MAD proposed. Each functional has its own relaxations. Of the checks against measurements that bear on such cells, r²SCAN+rVV10 passed none and missed 1, as the members' records say. A doped cell is one arrangement in one shape of cell, either of which can decide the sign of a change."], "members": [{"member": "1 Hf for Ti", "note": "The field switches it in the LDA. Its own record lists a doubt.", "r²SCAN+rVV10": 45.9, "PBEsol": 51.6, "LDA": 234.0}, {"member": "1 Zr for Ti", "note": "Its own record lists a doubt.", "r²SCAN+rVV10": 45.2, "PBEsol": 50.6, "LDA": 118.0}], "agreement": {"margin": 1.4, "all methods": {"on_each_member's_sign": {"agree": 2, "disagree": 0}, "on_each_pair's_order": {"agree": 0, "disagree": 0, "too_close_to_tell": 1}}, "PBEsol against r²SCAN+rVV10": {"on_each_member's_sign": {"agree": 2, "disagree": 0}, "on_each_pair's_order": {"agree": 0, "disagree": 0, "too_close_to_tell": 1}, "mean_difference": 5.55, "mean_absolute_difference_as_percent_of_the_mean_size": 12.2, "mean_absolute_difference_in_changes_between_members_as_percent_of_their_mean_size": null}, "LDA against r²SCAN+rVV10": {"on_each_member's_sign": {"agree": 2, "disagree": 0}, "on_each_pair's_order": {"agree": 0, "disagree": 0, "too_close_to_tell": 1}, "mean_difference": 130.0, "mean_absolute_difference_as_percent_of_the_mean_size": 286.4, "mean_absolute_difference_in_changes_between_members_as_percent_of_their_mean_size": null}}}, {"quantity": "the gap, in eV", "methods_and_checks": ["DFT in VASP at 0 K, in small ordered cells, from structures that the learned potential PET-MAD proposed. Each functional has its own relaxations, but for the hybrids and any G₀W₀, which are on the r²SCAN+rVV10 structures. Of the checks against measurements that bear on such cells, HSE06 passed 1 and missed none, as the members' records say. A doped cell is one arrangement in one shape of cell, either of which can decide the sign of a change."], "members": [{"member": "1 Hf for Ti", "note": "Its own record lists a doubt.", "r²SCAN+rVV10": 2.83, "PBEsol": 2.42, "LDA": 2.26, "HSE06": 3.96, "dielectric-dependent hybrid": 4.02}, {"member": "1 Zr for Ti", "note": "Its own record lists a doubt.", "r²SCAN+rVV10": 2.85, "PBEsol": 2.43, "LDA": 2.28, "HSE06": 3.97, "dielectric-dependent hybrid": 4.03}], "agreement": {"margin": 0.02, "all methods": {"on_each_member's_sign": {"agree": 2, "disagree": 0}, "on_each_pair's_order": {"agree": 0, "disagree": 0, "too_close_to_tell": 1}}, "PBEsol against r²SCAN+rVV10": {"on_each_member's_sign": {"agree": 2, "disagree": 0}, "on_each_pair's_order": {"agree": 0, "disagree": 0, "too_close_to_tell": 1}, "mean_difference": -0.415, "mean_absolute_difference_as_percent_of_the_mean_size": 14.6, "mean_absolute_difference_in_changes_between_members_as_percent_of_their_mean_size": 50.0}, "LDA against r²SCAN+rVV10": {"on_each_member's_sign": {"agree": 2, "disagree": 0}, "on_each_pair's_order": {"agree": 0, "disagree": 0, "too_close_to_tell": 1}, "mean_difference": -0.57, "mean_absolute_difference_as_percent_of_the_mean_size": 20.1, "mean_absolute_difference_in_changes_between_members_as_percent_of_their_mean_size": 0.0}, "HSE06 against r²SCAN+rVV10": {"on_each_member's_sign": {"agree": 2, "disagree": 0}, "on_each_pair's_order": {"agree": 0, "disagree": 0, "too_close_to_tell": 1}, "mean_difference": 1.12, "mean_absolute_difference_as_percent_of_the_mean_size": 39.6, "mean_absolute_difference_in_changes_between_members_as_percent_of_their_mean_size": 50.0}, "dielectric-dependent hybrid against r²SCAN+rVV10": {"on_each_member's_sign": {"agree": 2, "disagree": 0}, "on_each_pair's_order": {"agree": 0, "disagree": 0, "too_close_to_tell": 1}, "mean_difference": 1.18, "mean_absolute_difference_as_percent_of_the_mean_size": 41.7, "mean_absolute_difference_in_changes_between_members_as_percent_of_their_mean_size": 50.0}}}]}